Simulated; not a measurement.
{"formula": "Ti3TaMo8", "space_group": "Immm", "property": "relaxed structure and formation energy", "method": {"name": "r²SCAN", "program": "dft", "known_error": "On alloys and other crystals with few anions or none in our tests, it missed measured formation enthalpies by 0.05 eV per atom and volumes by 1.5% on average. Its competing phases and elements may have used any of our builds. Put on one zero, their energies agreed within 0.13 meV per atom in nine of ten, but about one magnetic run in fifty ended in another state."}, "notes": ["A learned potential took the relaxation's first steps, and DFT finished it. No distortion of lower symmetry was looked for, except any that an order of spins or orbitals brings, so the crystal may be unstable against one.", "The values with spin–orbit coupling rest on a further run, with no atom moved. All the others leave it out.", "The hull is built from a list of measured and predicted phases of these elements, in the same method. Most of those were relaxed by a learned potential and then loosely by DFT, which in a few left the potential's cell as it was.", "In our tests the cohesive energies of 22 transition metals missed by 0.4 eV per atom on average, and a compound carries its elements' errors in proportion.", "The states at the Fermi level are averaged over about 0.1 eV.", "A label such as Ti1 counts that element's sites, in the structure's order.", "The formation energy is relative to ω-Ti (lower in r²SCAN than its usual form), bcc Ta and bcc Mo.", "Our list of phases has no other structure of this formula, so none was compared."], "values": {"formation_energy_eV_per_atom": -0.158, "energy_above_hull_meV_per_atom": 1, "cohesive_energy_eV_per_atom": 5.75, "band_gap_eV": 0.0, "states_at_fermi_level_per_eV_per_atom": 0.63, "unenhanced_sommerfeld_coefficient_mJ_per_K2_per_mol_of_atoms": 1.49, "density_g_per_cm3": 9.53, "volume_Å3_per_atom": 15.86, "magnetic_order": "none", "formation_energy_with_spin_orbit_eV_per_atom": -0.158, "band_gap_with_spin_orbit_eV": 0.0, "states_at_fermi_level_with_spin_orbit_per_eV_per_atom": 0.64, "dimensions_of_bonding": 3, "is_polar": false, "nearest_neighbours_Å": {"Mo–Mo": 2.67, "Ti–Mo": 2.76, "Ta–Mo": 2.78}, "neighbours": {"Ti1": "10 Mo (4 at 2.77, 4 at 2.78 and 2 at 3.14 Å) and 4 Ti at 3.14 Å", "Ti2": "10 Mo (8 at 2.76 to 2.79 and 2 at 3.14 Å), 2 Ti at 3.14 Å and 2 Ta at 3.16 Å", "Ta": "10 Mo (8 at 2.78 and 2 at 3.15 Å) and 4 Ti at 3.16 Å", "Mo1": "9 Mo (4 at 2.67 to 2.68 and 5 at 3.15 to 3.33 Å), 2 Ta at 2.78 Å and 3 Ti (2 at 2.79 and 1 at 3.14 Å)", "Mo2": "9 Mo (4 at 2.67 to 2.68 and 5 at 3.15 to 3.31 Å), 4 Ti (2 at 2.76 and 2 at 2.77 Å) and 1 Ta at 3.15 Å", "Mo3": "9 Mo (4 at 2.67, 4 at 3.15 and 1 at 3.34 Å), 1 Ta at 2.78 Å and 4 Ti (3 at 2.78 and 1 at 3.14 Å)"}, "lowest_mixture_of_other_formulas": [{"formula": "TiMo2", "space_group": "I4/mmm", "share_of_atoms": 0.5, "formation_energy_eV_per_atom": -0.147, "structure_is_from": "OQMD"}, {"formula": "TiTaMo4", "space_group": "Cmmm", "share_of_atoms": 0.5, "formation_energy_eV_per_atom": -0.172, "structure_is_from": "Alexandria"}], "energy_above_that_mixture_meV_per_atom": 1}, "structure": {"cell": {"a": 4.451, "b": 8.897, "c": 9.61}, "sites": [["Ti", "2a", 0, 0, 0], ["Ti", "4h", 0, 0.2516, 0.5], ["Ta", "2d", 0.5, 0, 0.5], ["Mo", "4i", 0, 0, 0.3269], ["Mo", "4j", 0.5, 0, 0.1721], ["Mo", "8l", 0, 0.2501, 0.1736]], "relaxed_in": "r²SCAN", "before_relaxation": {"source": "a guess, made by putting other elements into another crystal's structure, and relaxing or resizing it with learned potentials", "space_group": "Immm", "cell": {"a": 4.484, "b": 8.954, "c": 9.617}, "sites": [["Ti", "2a", 0, 0, 0], ["Ti", "4h", 0, 0.2507, 0.5], ["Ta", "2d", 0.5, 0, 0.5], ["Mo", "4i", 0, 0, 0.3262], ["Mo", "4j", 0.5, 0, 0.1725], ["Mo", "8l", 0, 0.25, 0.1737]]}}, "notes_on_the_results": {"notes": ["The relaxed crystal is itself among the listed phases, one built by analogy with a form of TaNb₃Mo₈.", "No lower state came from starting with parallel or opposed spins."]}, "run_times": {"relaxation_and_ground_state": ["The learned potential PET-MAD, first guess at the structure, which DFT may not use (12 atoms): 15 s on 4 vCPUs (AMD EPYC).", "r²SCAN single point, 8 runs (12 atoms): from 14 s (160 k-points, light settings) to 37 s (160 k-points, spin-polarised, light settings) on 4 vCPUs (AMD EPYC), summing to 3.2 min.", "r²SCAN single point, 5 runs: from 12 s (12 atoms, 540 k-points) to 37 s (24 atoms, 96 k-points, spin-polarised, light settings) on 16 vCPUs (AMD EPYC), summing to 1.8 min.", "r²SCAN relaxation (12 atoms, 288 k-points, 6 steps): 15 s on 16 vCPUs (AMD EPYC).", "r²SCAN single point with band energies (12 atoms, 288 k-points, bands at 192 k-points): 14 s on 16 vCPUs (AMD EPYC).", "r²SCAN single point with density of states (12 atoms, 135 k-points, 1,080-point k-mesh for the density of states): 21 s on 16 vCPUs (Intel Xeon).", "r²SCAN+SOC single point with density of states (12 atoms, 135 k-points, 1,080-point k-mesh for the density of states): 34 s on 16 vCPUs (AMD EPYC).", "Together these used 65 vCPU-minutes."]}}